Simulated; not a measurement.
{"formula": "Sr2BiSnSe5", "space_group": "Cmc2_1", "property": "Bader charges", "method": {"name": "r²SCAN+rVV10, with Bader's analysis of the density", "program": "our DFT code", "known_error": "In our tests on over 100 crystals, our DFT code's and VASP's mean charges of an element differed by 0.01 e in the median, and by about 0.3 e at most, in perchlorates, where our DFT code's match a calculation with all the electrons."}, "notes": ["Sites are numbered by element in the order of the structure's list, and are given only where an element's atoms differ by 0.05 e or more.", "A Bader charge is not an oxidation state: in a salt it's usually smaller, and in an alloy it also counts how the atoms share the space.", "Our own script averages the atoms' charges, and gives any maximum of the density on a bond between two like atoms of a non-metal or metalloid to those atoms.", "Electrons between the atoms, as in an electride, count as an atom's unless the density has a maximum there.", "The values leave out spin–orbit coupling."], "structure": {"cell": {"a": 4.525, "b": 18.393, "c": 12.423}, "sites": [["Sr", "4a", 0, 0.1124, 0], ["Sr", "4a", 0, 0.125, 0.371], ["Bi", "4a", 0, 0.2176, 0.6578], ["Sn", "4a", 0, 0.4437, 0.2301], ["Se", "4a", 0, 0.0443, 0.6284], ["Se", "4a", 0, 0.2828, 0.0071], ["Se", "4a", 0, 0.3121, 0.3218], ["Se", "4a", 0, 0.365, 0.6817], ["Se", "4a", 0, 0.4963, 0.9161]], "relaxed_in": "r²SCAN+rVV10", "starting_structure": "a calculated one from the Alexandria database"}, "values": {"mean_charges_e": {"Sr": 1.55, "Bi": 1.08, "Sn": 1.03, "Se": -1.04}, "charges_of_unlike_sites_e": {"Se1": -0.86, "Se2": -1.07, "Se3": -0.99, "Se4": -1.17, "Se5": -1.11}, "mean_basin_volumes_Å3": {"Sr": 20.3, "Bi": 24.6, "Sn": 21.4, "Se": 34.4}}, "ground_state": {"method": "r²SCAN+rVV10", "program": "our DFT code", "energy_above_hull_meV_per_atom": 60, "magnetic_order": "none"}, "run_times": {"this_property": ["Our DFT code, r²SCAN+rVV10 single point with Bader charges (18 atoms, 180 k-points): 61 s on 16 vCPUs (Intel Xeon)."]}}